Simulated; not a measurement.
{"fragment": "CH2C(CH2)NH2", "formula": "C3H6N", "face": "η₂-CuAl(001)", "about": "Part of a network of reactions for the thermal atomic layer deposition of CuAl on itself. The slab was cut from the crystal at rev-vdW-DF2's lattice (a = 12.064, b = 4.085, c = 6.914 Å), and is 11.3 Å thick, with its lowest 70% of atoms held and Al and Cu outermost. That cell is monoclinic, with β = 124.9°. In rev-vdW-DF2 it had the lowest surface energy of 43 endings of 6 low-index faces that aren't polar, each in its smallest cell, at chemical potentials midway between those of the film's equilibria with its two neighbouring solids. In rev-vdW-DF2's tests of this slab with Cl, CO and an adatom, a finer k-mesh than the energies' moved an energy of adsorption by up to 0.02 eV (1.6%), a wider cell (where the site was the same) by 0.01 eV (1.1%), and more held layers by 0.05 eV (3.6%), where the percentages are of those energies' mean size. The film is taken to be this form of the crystal, though it may grow in another, or be amorphous.", "method": "Plane-wave PAW DFT. rev-vdW-DF2 made the structures and vibrations, from starts that learned potentials proposed, and r²SCAN+rVV10, optB88-vdW and RPBE are single points on those structures. optB88-vdW is close kin to rev-vdW-DF2, so their agreement shows little, and RPBE has no dispersion, so it binds large fragments too weakly. A star marks what is adsorbed. Each fragment is alone in its cell on a clean face, where a film that grows is crowded and rough. Energies are electronic, with no zero-point energy unless they say so. The slab is Al60Cu55, with its lowest 80 atoms held, in a cell of 1.23 nm² by 27.5 Å, with a dipole correction. Its k-mesh is 2×2 shifted for structures and 3×3 shifted for energies, which are extrapolated from a Gaussian smearing of 0.2 eV. Each energy had a search for lower electronic states. rev-vdW-DF2's also tested for a magnet, and the other methods have spin only where it found one. Free molecules and solids were relaxed in rev-vdW-DF2 too, in cells and meshes of their own, and each method has one cutoff for them and the slab. Atoms count as bonded within 1.22 times the sum of their covalent radii plus 0.1 Å, and hollows of different stacking aren't told apart. Wavenumbers are with the slab held still, so by the reduced mass the stretch of a bond to one of its atoms is too low, by up to about half where that atom is much the lighter.", "search": "The learned potential PET-MAD relaxed 112 starts, which were made by docking it at random sites. It then tried 64 changes to the lowest. Another learned potential relaxed 144 more starts. DFT relaxed 3 of the proposed structures.", "known_errors": ["Against 9 binding energies of H, O and small molecules on Ru, Rh and Ir, derived from measurements, the mean absolute error was 0.33 eV (29% of the mean size) in rev-vdW-DF2, 0.49 (43%) in r²SCAN+rVV10, 0.33 (29%) in optB88-vdW and 0.29 (25%) in RPBE. In rev-vdW-DF2, all of them were too strong. RPBE's error is mostly that of NH₃ and two alkanes, which it binds too weakly or not at all. In rev-vdW-DF2, 7 differences between them of over 0.2 eV (0.61 on average) were 25% off, and 100% had the right sign. So rev-vdW-DF2 missed our pass mark (0.2 eV and 25%, with differences under 50% off and 85% right in sign). Trends between faces are barely tested. No measured case had a halogen, a precursor or a large ligand, or was on Mo or a compound.", "A random 75 early fragments were searched again, about three times as hard and from another seed. In rev-vdW-DF2 that found a state over 0.1 eV lower (3% of a mean formation energy) in 6 of them, by at most 0.8 eV. The larger ones among them had had about 50 to 65 starts on PET-MAD, where later ones have 112."], "first_starts_that_became_something_else_on_PET-MAD": {"cyclo[C(NH2)CH2CH2]*": 1}, "formation_energy_eV": {"reaction": "3 CH4(g) + NH3(g) → CH2C(CH2)NH2* + 4.5 H2(g)", "rev-vdW-DF2": 1.75, "r²SCAN+rVV10": 2.05, "optB88-vdW": 1.63, "RPBE": 2.98, "range": "1.35 eV, 64% of their mean size (0.42 eV without RPBE)", "signs": "agree"}, "in_rev-vdW-DF2": {"bonded": "C to 1 Al (×2)", "bonds_to_the_slab_Å": {"C1–Al(s)": [2.12], "C5–Al(s)": [2.11]}, "own_bonds_Å": {"C1–C4": 1.44, "C4–C5": 1.44, "C4–N8": 1.35}, "bader_charge_e": -0.76, "bader_charges_e": {"C1": -0.49, "C4": 0.5, "C5": -0.5, "N8": -1.15}, "work_function_eV": {"clean": 4.09, "with_it": 3.58}, "largest_move_of_a_slab_atom_Å": 0.43, "poses_and_their_eV_above_it_on_the_structures_mesh": [["C to 1 Al (×2); N to 1 Al", -0.01], ["C to 1 Al (×2)", 0.0], ["C to 1 Al (×2)", 0.03]], "structure_Å": "C1 0.00 0.00 2.22; H2 -1.06 -0.26 2.36; H3 0.26 0.93 2.75; C4 0.90 -1.09 2.48; C5 0.52 -2.47 2.29; H6 1.23 -3.19 2.72; H7 -0.51 -2.69 2.59; N8 2.18 -0.82 2.78; H9 2.87 -1.56 2.82; H10 2.54 0.13 2.66; Al(s) 0.17 0.59 0.19; Al(s) 0.41 -2.99 0.25"}, "run_times": ["a search for a fragment's poses with the learned potential PET-MAD (125 atoms): 535 s on 16 vCPUs (Intel Xeon).", "relaxations with a learned potential, and not DFT (125 atoms): 33 s on one shared H100.", "rev-vdW-DF2 relaxation of a slab, 4 runs (115 to 125 atoms): 109 to 236 s each on 16 vCPUs (AMD EPYC, Intel Xeon).", "rev-vdW-DF2 single point on a slab, with a search for lower electronic states, 4 runs (115 to 125 atoms): 61 to 696 s each on 16 vCPUs (AMD EPYC, Intel Xeon).", "r²SCAN+rVV10 single point on a slab, with a search for lower electronic states, 2 runs (115 to 125 atoms): 171 to 541 s each on 16 vCPUs (AMD EPYC, Intel Xeon).", "optB88-vdW single point on a slab, with a search for lower electronic states, 2 runs (115 to 125 atoms): 197 to 266 s each on 16 vCPUs (Intel Xeon).", "RPBE single point on a slab, with a search for lower electronic states, 2 runs (115 to 125 atoms): 43 to 84 s each on 16 vCPUs (AMD EPYC).", "rev-vdW-DF2 force constants of an adsorbate by finite differences in the DFT code, 2 runs (125 atoms): 1,158 to 1,253 s each on 16 vCPUs (AMD EPYC, Intel Xeon)."]}